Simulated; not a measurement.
{"formula": "W5RuPt4", "space_group": "P4/mmm", "property": "optical response and colour of a metal", "method": {"name": "r²SCAN", "program": "dft", "known_error": "In our tests on 21 metals, its reflectance near 633 nm missed the measured one by 4 percentage points in the median, but by 19 to 28 in copper, TiN and AuAl₂, and in an earlier test by 38 in VN."}, "notes": ["The spectrum is that of independent particles, without local fields or spin–orbit coupling. The free electrons' damping isn't calculated, but taken as 0.1 eV. The transitions between bands are smeared by 0.1 eV, and their lifetimes, which would smooth peaks and dips, are left out.", "A reflectance is a flat surface's at normal incidence, and the colour is that of its mirror reflection in daylight. They and ε are means over polarisations. The film is free-standing and has that mean ε, and the sunlight is AM1.5G. The sphere is far smaller than the wavelength, and a value for a range is a mean over photon energy.", "The lowest plasmon is taken as the first energy at which ε₁ rises through zero with an ε₂ under 2, or under 5 if that zero is sharp. The strongest peak of energy loss can lie far higher. Over 8 eV ε₁ often grazes zero, so the plasmon can be many eV wide, and another zero could have counted. Its energy hasn't been tested against measurement."], "values": {"unscreened_plasma_energy_of_free_electrons_eV": 5.39, "least_unscreened_plasma_energy_over_polarisations_eV": 3.19, "polarisation_of_plasmon_and_onset": "across c", "lowest_plasmon_eV": 14.24, "interband_onset_eV": null, "reflectance_percent": {"450 nm": 60, "550 nm": 61, "633 nm": 60, "650 nm": 60}, "permittivity_at_633_nm": {"ε1": 1.3, "ε2": 32}, "interband_ε2": {"0.5 eV": 62, "0.75 eV": 63, "1 eV": 53, "1.25 eV": 42, "1.5 eV": 37, "2 eV": 31, "3 eV": 22, "5 eV": 14}, "colour_CIELAB": {"L*": 82, "a*": -1, "b*": 0, "C*": 1}, "sunlight_absorbed_by_an_opaque_piece_percent": 35, "daylight_through_a_10_nm_film_percent": 13, "width_of_hyperbolic_range_eV": 0.0, "absorption_of_a_small_sphere_in_water_um2_per_um3": {"400 to 700 nm": 9.3, "700 to 1350 nm": 3.5}, "mean_interband_ε2_from_800_to_2500_nm": 51}, "structure": {"cell": {"a": 2.731, "c": 20.335}, "sites": [["W", "1a", 0, 0, 0], ["W", "2g", 0, 0, 0.2029], ["W", "2g", 0, 0, 0.4068], ["Ru", "1d", 0.5, 0.5, 0.5], ["Pt", "2h", 0.5, 0.5, 0.1013], ["Pt", "2h", 0.5, 0.5, 0.3033]], "relaxed_in": "r²SCAN", "starting_structure": "a calculated one from the Alexandria database"}, "ground_state": {"method": "r²SCAN", "program": "dft", "energy_above_hull_meV_per_atom": 90, "magnetic_order": "none"}, "notes_on_the_results": {"notes": ["The free electrons' plasma energy is 5.39 eV (6.2 across c and 3.2 along c). The plasmon is given for light polarised across c, where the crystal conducts best. That polarisation's ε₁ first rises through zero at 1.50 eV, but with an ε₂ of 40 that is too damped to count as a plasmon. The lowest zero that is sharp, or has little loss, is the plasmon at 14.24 eV.", "For light polarised across c, the ε₂ of the transitions between bands is already over 1 at 0.3 eV, the lowest energy that is looked at, so no onset is given. A clear window, in which it stays under 1 just above the plasmon, is looked for only where the plasmon lies under 5 eV.", "At 633 nm, by axis, ε is −0.11 + 36i across c and 4.1 + 22i along c. Depending on the polarisation, it reflects 63% across c and 53% along c, a contrast of 10 points.", "The absorption of a small sphere of it in water has no strong, clear peak between 0.5 and 5 eV, but rises to 38 μm² per μm³ by 5 eV. The sphere's plasmon needs ε₁ near −3.5 and a small ε₂.", "From 3.38 eV to 4.52 eV, ε₁ is negative for one polarisation and positive for another, and that is the widest of several such stretches. But to count as hyperbolic it has to be larger in size than ε₂ in both, and no such range is 0.05 eV wide. Within that stretch it comes nearest at 4.00 eV, where ε is −5.9 + 18i across c and 4.0 + 16i along c."]}, "run_times": {"this_property": ["r²SCAN single point with independent-particle optics (10 atoms, 484 k-points, 242-point k-mesh for the optics, 180 bands, k·p interpolation between the k-points): 2.0 min on 4 vCPUs (Intel Xeon)."]}}